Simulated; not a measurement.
{"formula": "Ti3NbFe8", "space_group": "R3m", "property": "plasma frequency and Fermi velocity", "method": {"name": "r²SCAN", "program": "The DFT code and BoltzTraP2 26.3.1", "known_error": "In our tests on 28 metals, its plasma frequencies missed the measured ones by 13% in the median and were mostly too high, most of all in the magnets Fe and FeSn, at 1.7 and 2.6 times the measured."}, "notes": ["BoltzTraP2 interpolated the bands from 1030 irreducible k-points. The sums over the Fermi surface are at 300 K, without spin–orbit coupling. The plasma frequency is Drude's, unscreened. All electrons are taken to have one mean free path λ, which isn't calculated. Correlations that make electrons heavier are left out.", "These are the figures of the magnetic order that is given, and can change much with that order.", "The remaining notes are on the crystal's structure and ground state.", "r²SCAN puts the magnetic metals Cr, Fe and Co too low in energy beside many of their compounds, so one that has been made can seem unstable, most of all where that element is among its competing phases.", "r²SCAN can give a metal moments that are too large, or that the real one lacks, and can choose the wrong order."], "values": {"plasma_frequency_eV": 3.4, "rms_fermi_velocity_1e5_m_per_s": 3.0, "resistivity_times_mean_free_path_1e-16_ohm_m2": 13.8, "lowest_plasma_frequency_eV": 3.21, "highest_plasma_frequency_eV": 3.48, "resistivity_times_mean_free_path_along_best_axis_1e-16_ohm_m2": 13.0, "resistivity_times_mean_free_path_along_worst_axis_1e-16_ohm_m2": 15.7, "spin_polarisation_of_current_percent": 1}, "structure": {"cell": {"a": 4.837, "c": 23.702}, "sites": [["Ti", "3a", 0, 0, 0], ["Ti", "3a", 0, 0, 0.1244], ["Ti", "3a", 0, 0, 0.4982], ["Nb", "3a", 0, 0, 0.6237], ["Fe", "3a", 0, 0, 0.3116], ["Fe", "3a", 0, 0, 0.8116], ["Fe", "9b", 0.1666, 0.8334, 0.3951], ["Fe", "9b", 0.1665, 0.8335, 0.8947]], "relaxed_in": "r²SCAN", "starting_structure": "a guess, made by putting other elements into another crystal's structure, and relaxing or resizing it with learned potentials"}, "ground_state": {"method": "r²SCAN", "program": "dft", "energy_above_hull_meV_per_atom": 5, "magnetic_order": "ferrimagnetic"}, "notes_on_the_results": {"notes": ["The plasma frequency is 3.48 eV in the ab plane and 3.21 along c, with a root mean square of 3.40.", "The resistivity times λ is 13.0 × 10⁻¹⁶ Ω m² in the ab plane and 15.7 along c, with a harmonic mean of 13.8.", "The mean plasma frequency is 2.41 eV for the majority spin and 2.39 eV for the minority spin, which add in squares. In these sums the two spins have 0.30 and 0.35 states per eV and atom, with root-mean-square velocities of 3.12 and 2.89 × 10⁵ m/s. With one relaxation time, the current's spin polarisation is 1%, in favour of the majority spin."]}, "run_times": {"this_property": ["r²SCAN single point with band energies, 10 runs (12 atoms, 500 k-points, spin-polarised): from 24 s (bands at 58 k-points) to 99 s (bands at 343 k-points) on 16 vCPUs, summing to 9.0 min.", "BoltzTraP2, band interpolation and Boltzmann transport, 4 runs (12 atoms): from 6 s (17 bands, 58 irreducible k-points) to 13 s (18 bands, 1,030 irreducible k-points) on 4 vCPUs (AMD EPYC), summing to 32 s.", "Together these used 2.4 vCPU-hours."]}}